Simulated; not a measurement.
{"formula": "Ba2RhPt4Sb3", "space_group": "P-4m2", "property": "Bader charges", "method": {"name": "r²SCAN, with Bader's analysis of the density", "program": "our DFT code", "known_error": "In our tests on over 100 crystals, our DFT code's and VASP's mean charges of an element differed by 0.01 e in the median, and by about 0.3 e at most, in perchlorates, where our DFT code's match a calculation with all the electrons."}, "notes": ["Sites are numbered by element in the order of the structure's list, and are given only where an element's atoms differ by 0.05 e or more.", "A Bader charge is not an oxidation state: in a salt it's usually smaller, and in an alloy it also counts how the atoms share the space.", "Our own script averages the atoms' charges, and gives any maximum of the density on a bond between two like atoms of a non-metal or metalloid to those atoms.", "Electrons between the atoms, as in an electride, count as an atom's unless the density has a maximum there.", "The values leave out spin–orbit coupling.", "The remaining notes are on the crystal's structure and ground state.", "The magnetic orders were compared without spin–orbit coupling, which is strong on Rh, and can change which is lowest.", "r²SCAN can give a metal moments that are too large, or that the real one lacks, and can choose the wrong order."], "structure": {"cell": {"a": 4.703, "c": 10.55}, "sites": [["Ba", "2g", 0, 0.5, 0.2456], ["Rh", "1a", 0, 0, 0], ["Pt", "1c", 0.5, 0.5, 0.5], ["Pt", "1d", 0, 0, 0.5], ["Pt", "2g", 0, 0.5, 0.8817], ["Sb", "1b", 0.5, 0.5, 0], ["Sb", "2g", 0, 0.5, 0.6262]], "relaxed_in": "r²SCAN", "starting_structure": "a calculated one from the Alexandria database"}, "values": {"mean_charges_e": {"Ba": 1.31, "Rh": -0.11, "Pt": -0.9, "Sb": 0.36}, "charges_of_unlike_sites_e": {"Pt1": -0.84, "Pt2": -0.84, "Pt3": -0.96}, "mean_basin_volumes_Å3": {"Ba": 24.6, "Rh": 19.7, "Pt": 24.4, "Sb": 22.2}}, "ground_state": {"method": "r²SCAN", "program": "our DFT code", "energy_above_hull_meV_per_atom": 95, "magnetic_order": "ferromagnetic"}, "run_times": {"this_property": ["Our DFT code, r²SCAN single point with Bader charges (10 atoms, 512 k-points, spin-polarised): 78 s on 16 vCPUs (Intel Xeon)."]}}